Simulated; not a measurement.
{"formula": "TbPt2Si", "space_group": "Pnma", "property": "plasma frequency and Fermi velocity", "method": {"name": "r²SCAN", "program": "Our DFT code and BoltzTraP2 26.3.1", "known_error": "In our tests on 28 metals, its plasma frequencies missed the measured ones by 13% in the median and were mostly too high, most of all in the magnets Fe and FeSn, at 1.7 and 2.6 times the measured."}, "notes": ["BoltzTraP2 interpolated the bands from 882 irreducible k-points. The sums over the Fermi surface are at 300 K, without spin–orbit coupling. The plasma frequency is Drude's, unscreened. All electrons are taken to have one mean free path λ, which isn't calculated. Correlations that make electrons heavier are left out.", "The remaining notes are on the crystal's structure and ground state.", "Tb is calculated as trivalent, with its 4f electrons held in the core, so their moment and levels are left out. Its PAW file is pslibrary's, regenerated with an added f projector that was set by agreement with VASP.", "The ground state's values with spin–orbit coupling are our DFT code's without it, plus the changes that VASP finds in r²SCAN, since our DFT code can't add it with our PAW files that hold 4f electrons in the core."], "values": {"plasma_frequency_eV": 2.75, "rms_fermi_velocity_1e5_m_per_s": 3.66, "resistivity_times_mean_free_path_1e-16_ohm_m2": 25.7, "lowest_plasma_frequency_eV": 2.33, "highest_plasma_frequency_eV": 3.04, "resistivity_times_mean_free_path_along_best_axis_1e-16_ohm_m2": 22.0, "resistivity_times_mean_free_path_along_worst_axis_1e-16_ohm_m2": 35.0}, "structure": {"cell": {"a": 7.32, "b": 6.916, "c": 5.531}, "sites": [["Tb", "4c", 0.0266, 0.25, 0.138], ["Pt", "8d", 0.1802, 0.051, 0.5907], ["Si", "4c", 0.378, 0.25, 0.862]], "relaxed_in": "r²SCAN", "starting_structure": "a calculated one from the Materials Project"}, "ground_state": {"method": "r²SCAN", "program": "our DFT code", "energy_above_hull_meV_per_atom": 0, "magnetic_order_without_4f_moments": "none"}, "notes_on_the_results": {"notes": ["The plasma frequency is 3.04 eV along b, 2.83 along c and 2.33 along a, with a root mean square of 2.75. On their own k-mesh, these sums have 0.38 states per eV and atom at the Fermi level.", "The resistivity times λ is 22.0 × 10⁻¹⁶ Ω m² along b, 23.5 along c and 35.0 along a, with a harmonic mean of 25.7."]}, "run_times": {"this_property": ["Our DFT code, r²SCAN single point with band energies, 7 runs (16 atoms, 160 k-points): from 16 s (bands at 60 k-points) to 52 s (bands at 882 k-points) on 16 vCPUs (AMD EPYC), summing to 3.4 min.", "BoltzTraP2, band interpolation and Boltzmann transport, 4 runs (16 atoms): from 3 s (7 bands, 60 irreducible k-points) to 7 s (7 bands, 882 irreducible k-points) on 4 vCPUs (AMD EPYC), summing to 16 s.", "Together these used 56 vCPU-minutes."]}}